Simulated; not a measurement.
{"formula": "VRuAs", "space_group": "Pnma", "property": "Mössbauer parameters", "of": {"nucleus": "99Ru"}, "method": {"name": "r²SCAN", "program": "dft", "known_error": "In our tests its isomer shifts missed 11 measured ones by 0.06 mm/s on average, of a range of 1.9."}, "notes": ["The parameters are for atoms at rest. Velocities are for the γ ray of 89.4 keV. The coupling is eQVzz, for the excited level's tabulated quadrupole moment Q of +231 mb (Stone, IAEA, INDC(NDS)-0833, 2021).", "The hyperfine field rests on the calculated magnetic order, leaves out its orbital and dipolar parts, which can be as large, and isn't given as a value. In our tests on two oxides, with parallel spins, it was 0.9 and 2.9 times the measured one.", "The isomer shift is against Ru metal, from the density at the nucleus by a straight line that is fitted to the measured shifts of 11 sites. Four of those are complex ions, which we calculated in salts of our own choice. We haven't compared this nucleus's calculated couplings with measured ones.", "The gradients are those of the magnetic state, whose order, uneven filling of the orbitals or slight distortion can give a site a gradient or an asymmetry that the structure's symmetry forbids.", "The remaining notes are on the crystal's structure and ground state.", "r²SCAN can give a metal moments that are too large, or that the real one lacks, and can choose the wrong order.", "r²SCAN's large moments on V made several metals' volumes over 5% too large in our tests."], "structure": {"cell": {"a": 6.185, "b": 3.963, "c": 7.15}, "sites": [["V", "4c", 0.0243, 0.25, 0.1773], ["Ru", "4c", 0.1557, 0.25, 0.5543], ["As", "4c", 0.2665, 0.25, 0.8743]], "relaxed_in": "r²SCAN", "starting_structure": "a calculated one from the Open Quantum Materials Database"}, "values": {"sites": {"Ru": {"isomer_shift_mm_per_s": -0.41, "quadrupole_coupling_mm_per_s": -0.19, "Vzz_1e21_V_per_m2": -2.44, "asymmetry": 0.11, "Vzz_axis": "at 23° to its shortest bond (to As)", "contact_hyperfine_field_T": null}}}, "ground_state": {"method": "r²SCAN", "program": "dft", "energy_above_hull_meV_per_atom": 18, "magnetic_order": "antiferromagnetic"}, "notes_on_the_results": {"notes": ["At Ru the calculation gives a contact hyperfine field of size 8.9 T.", "By Löwdin's projections, Ru's d orbitals hold 7.54 electrons, and dxy + dx²−y² − (dxz + dyz)/2 − dz² is −0.05, with z along the axis of Vzz. These counts move charge from anions to cations, so they compare only between sites with like neighbours, and to about 0.03 electron. A positive imbalance makes Vzz more positive, but uneven p orbitals, which aren't counted, often outweigh it.", "The remaining notes are on the crystal's structure and ground state.", "The crystal lies 18 meV per atom above another structure of this formula, one from OQMD in space group F-43m."]}, "run_times": {"this_property": ["r²SCAN single point with electric field gradients, 2 runs (12 atoms, spin-polarised): 44 s (540 k-points) and 1.7 min (1,092 k-points) on 16 vCPUs.", "r²SCAN single point (12 atoms, 540 k-points, spin-polarised): 58 s on 16 vCPUs (Intel Xeon).", "Together these used 54 vCPU-minutes."]}}